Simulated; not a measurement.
{"formula": "EuIrGa2", "space_group": "Cmcm", "property": "relaxed structure and formation energy", "method": {"name": "r²SCAN", "program": "dft", "known_error": "On alloys and other crystals with few anions or none in our tests, it missed measured formation enthalpies by 0.05 eV per atom and volumes by 1.5% on average. Its competing phases and elements may have used any of our builds. Put on one zero, their energies agreed within 0.13 meV per atom in nine of ten, but about one magnetic run in fifty ended in another state."}, "notes": ["A learned potential took the relaxation's first steps, and DFT finished it. No distortion of lower symmetry was looked for, except any that an order of spins or orbitals brings, so the crystal may be unstable against one.", "The values with spin–orbit coupling rest on a further run, with no atom moved and the spins started along c. All the others leave it out.", "The hull is built from a list of measured and predicted phases of these elements, in the same method. Most of those were relaxed by a learned potential and then loosely by DFT, which in a few left the potential's cell as it was.", "In our tests the cohesive energies of 22 transition metals missed by 0.4 eV per atom on average, and a compound carries its elements' errors in proportion.", "The states at the Fermi level are averaged over about 0.1 eV.", "Our list of phases has no other structure of this formula, so none was compared.", "r²SCAN puts Eu's filled 4f levels too high, which narrows the gap of a compound of divalent Eu or closes it, and its volume can be 5% too small. It also binds trivalent Eu too weakly, by about 0.6 eV for each Eu atom beyond its usual error, in our test against measurement.", "r²SCAN can choose the wrong magnetic order in a metal."], "structure": {"cell": {"a": 4.129, "b": 10.734, "c": 7.237}, "sites": [["Eu", "4c", 0, 0.0602, 0.25], ["Ir", "4c", 0, 0.7848, 0.25], ["Ga", "8f", 0, 0.3382, 0.0544]], "relaxed_in": "r²SCAN", "before_relaxation": {"source": "a calculated one from the Alexandria database", "space_group": "Cmcm", "cell": {"a": 4.136, "b": 10.695, "c": 7.371}, "sites": [["Eu", "4c", 0, 0.0619, 0.25], ["Ir", "4c", 0, 0.7844, 0.25], ["Ga", "8f", 0, 0.3418, 0.0531]]}}, "values": {"formation_energy_eV_per_atom": -0.683, "energy_above_hull_meV_per_atom": 17, "cohesive_energy_eV_per_atom": 4.43, "band_gap_eV": 0.0, "states_at_fermi_level_per_eV_per_atom": 0.76, "unenhanced_sommerfeld_coefficient_mJ_per_K2_per_mol_of_atoms": 1.79, "density_g_per_cm3": 10.02, "volume_Å3_per_atom": 20.04, "magnetic_order": "ferromagnetic", "kind_of_order_is_decided_in_this_method": true, "net_moment_μB_per_formula_unit": 6.94, "formation_energy_with_spin_orbit_eV_per_atom": -0.683, "band_gap_with_spin_orbit_eV": 0.0, "states_at_fermi_level_with_spin_orbit_per_eV_per_atom": 0.9, "dimensions_of_bonding": 3, "is_polar": false, "nearest_neighbours_Å": {"Ir–Ga": 2.57, "Eu–Ir": 2.96}, "neighbours": {"Eu": "3 Ir (1 at 2.96 and 2 at 3.17 Å), 10 Ga (4 at 3.21, 2 at 3.30 and 4 at 3.46 Å) and 2 Eu at 3.84 Å", "Ir": "6 Ga at 2.57 Å and 3 Eu (1 at 2.96 and 2 at 3.17 Å)", "Ga": "3 Ir at 2.57 Å, 3 Ga (1 at 2.83 and 2 at 2.91 Å) and 5 Eu (2 at 3.21, 1 at 3.30 and 2 at 3.46 Å)"}, "lowest_mixture_of_other_formulas": [{"formula": "Eu2Ir3Ga5", "space_group": "Ibam", "share_of_atoms": 0.625, "formation_energy_eV_per_atom": -0.704, "structure_is_by_analogy": true}, {"formula": "Eu2IrGa3", "space_group": "P6_3/mmc", "share_of_atoms": 0.375, "formation_energy_eV_per_atom": -0.694, "structure_is_from": "the Materials Project"}], "energy_above_that_mixture_meV_per_atom": 17}, "notes_on_the_results": {"notes": ["The formation energy is relative to distorted bcc Eu (antiferromagnetic in r²SCAN), fcc Ir and α-Ga.", "The relaxed crystal is itself among the listed phases, one from Alexandria."]}, "run_times": {"relaxation_and_ground_state": ["The learned potential PET-OMat, first guess at the structure, which DFT may not use (8 atoms): 11 s on 4 vCPUs (AMD EPYC).", "r²SCAN single point, 7 runs (8 atoms, spin-polarised): from 12 s (320 k-points, light settings) to 34 s (72 k-points) on 4 vCPUs, summing to 2.8 min.", "r²SCAN single point, 11 runs (spin-polarised): from 16 s (8 atoms, 540 k-points) to 88 s (16 atoms, 150 k-points, light settings) on 16 vCPUs (Intel Xeon), summing to 6.6 min.", "r²SCAN relaxation, 3 runs (spin-polarised): from 24 s (8 atoms, 240 k-points, 7 steps) to 3.4 min (16 atoms, 288 k-points, 6 steps) on 16 vCPUs (Intel Xeon), summing to 4.2 min.", "r²SCAN single point with band energies (8 atoms, 576 k-points, bands at 244 k-points, spin-polarised): 1.7 min on 16 vCPUs (Intel Xeon).", "r²SCAN single point with density of states (8 atoms, 108 k-points, 864-point k-mesh for the density of states, spin-polarised): 15 s on 16 vCPUs (Intel Xeon).", "r²SCAN+SOC single point with density of states (8 atoms, 108 k-points, 864-point k-mesh for the density of states): 19 s on 16 vCPUs (AMD EPYC).", "Together these used 3.7 vCPU-hours."]}}